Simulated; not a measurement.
{"formula": "CoIr2Zn", "space_group": "R3m", "property": "relaxed structure and formation energy", "method": {"name": "r²SCAN", "program": "dft", "known_error": "On magnetic metals in our tests, it missed measured formation enthalpies by 0.08 eV per atom and volumes by 2% on average. Its competing phases and elements may have used any of our builds. Put on one zero, their energies agreed within 0.13 meV per atom in nine of ten, but about one magnetic run in fifty ended in another state."}, "notes": ["A learned potential took the relaxation's first steps, and DFT finished it. No distortion of lower symmetry was looked for, except any that an order of spins or orbitals brings, so the crystal may be unstable against one.", "The values with spin–orbit coupling rest on a further run, with no atom moved and the spins started along c. All the others leave it out.", "The hull is built from a list of measured and predicted phases of these elements, in the same method. Most of those were relaxed by a learned potential and then loosely by DFT, which in a few left the potential's cell as it was.", "In our tests the cohesive energies of 22 transition metals missed by 0.4 eV per atom on average, and a compound carries its elements' errors in proportion.", "The states at the Fermi level are averaged over about 0.1 eV.", "A label such as Ir1 counts that element's sites, in the structure's order.", "The formation energy is relative to ferromagnetic fcc Co (lower in r²SCAN than its usual form), fcc Ir and hcp Zn.", "r²SCAN puts the magnetic metals Cr, Fe and Co too low in energy beside many of their compounds, so one that has been made can seem unstable, most of all where that element is among its competing phases. In our tests, the formation energies of CoSb, Co₂P, Zr₂Co, HfCo₂, FeGe, FeSi and Cr₃Si lay about 0.1 to 0.2 eV per atom above measured ones, but those of Pt's alloys with Cr or Fe (CrPt₃, FePt, FePt₃ and Fe₃Pt) lay about as far below.", "r²SCAN can give a metal moments that are too large, or that the real one lacks, and can choose the wrong order."], "structure": {"cell": {"a": 2.709, "c": 25.184}, "sites": [["Co", "3a", 0, 0, 0], ["Ir", "3a", 0, 0, 0.4146], ["Ir", "3a", 0, 0, 0.5852], ["Zn", "3a", 0, 0, 0.1667]], "relaxed_in": "r²SCAN", "before_relaxation": {"source": "a calculated one from the Alexandria database", "space_group": "R3m", "cell": {"a": 2.73, "c": 25.401}, "sites": [["Co", "3a", 0, 0, 0], ["Ir", "3a", 0, 0, 0.4141], ["Ir", "3a", 0, 0, 0.5858], ["Zn", "3a", 0, 0, 0.1667]]}}, "values": {"formation_energy_eV_per_atom": -0.085, "energy_above_hull_meV_per_atom": 36, "cohesive_energy_eV_per_atom": 5.2, "band_gap_eV": 0.0, "states_at_fermi_level_per_eV_per_atom": 0.64, "unenhanced_sommerfeld_coefficient_mJ_per_K2_per_mol_of_atoms": 1.52, "density_g_per_cm3": 15.83, "volume_Å3_per_atom": 13.34, "magnetic_order": "ferromagnetic", "kind_of_order_is_decided_in_this_method": true, "net_moment_μB_per_formula_unit": 2.75, "formation_energy_with_spin_orbit_eV_per_atom": -0.089, "band_gap_with_spin_orbit_eV": 0.0, "states_at_fermi_level_with_spin_orbit_per_eV_per_atom": 0.7, "dimensions_of_bonding": 3, "is_polar": true, "nearest_neighbours_Å": {"Co–Ir": 2.58, "Ir–Zn": 2.66}, "neighbours": {"Co": "6 Ir at 2.58 Å and 6 Co at 2.71 Å [cuboctahedron]", "Ir1": "3 Co at 2.58 Å, 3 Zn at 2.66 Å and 6 Ir at 2.71 Å [anticuboctahedron]", "Ir2": "3 Co at 2.58 Å, 3 Zn at 2.66 Å and 6 Ir at 2.71 Å [cuboctahedron]", "Zn": "6 Ir at 2.66 Å and 6 Zn at 2.71 Å [anticuboctahedron]"}, "lowest_mixture_of_other_formulas": [{"formula": "Ir3Zn", "space_group": "Imm2", "share_of_atoms": 0.5, "formation_energy_eV_per_atom": -0.122, "structure_is_from": "OQMD"}, {"formula": "IrZn", "space_group": "C2/m", "share_of_atoms": 0.25, "formation_energy_eV_per_atom": -0.24, "structure_is_from": "OQMD"}, {"formula": "Co", "share_of_atoms": 0.25}], "energy_above_that_mixture_meV_per_atom": 36}, "notes_on_the_results": {"notes": ["Another structure of this formula, one built by analogy with a form of MnIr₂Zn, in space group Fm-3m, lies 74 meV per atom above the crystal."]}, "run_times": {"relaxation_and_ground_state": ["The learned potential PET-OMat, first guess at the structure, which DFT may not use (4 atoms): 9 s on 4 vCPUs (AMD EPYC).", "r²SCAN single point, 10 runs: from 7 s (4 atoms, 675 k-points, light settings) to 28 s (8 atoms, 841 k-points, spin-polarised) on 4 vCPUs (AMD EPYC), summing to 2.2 min.", "r²SCAN single point, 5 runs (spin-polarised, light settings): from 11 s (8 atoms, 392 k-points) to 49 s (16 atoms, 400 k-points) on 16 vCPUs (AMD EPYC), summing to 1.8 min.", "r²SCAN relaxation (4 atoms, 784 k-points, spin-polarised, 5 steps): 26 s on 4 vCPUs (AMD EPYC).", "r²SCAN relaxation, 4 runs (spin-polarised): from 15 s (8 atoms, 392 k-points, 5 steps) to 35 s (4 atoms, 4,563 k-points, 6 steps) on 16 vCPUs (AMD EPYC), summing to 94 s.", "r²SCAN single point with band energies (4 atoms, 4,563 k-points, bands at 438 k-points, spin-polarised): 28 s on 16 vCPUs (AMD EPYC).", "r²SCAN single point with density of states (4 atoms, 2,646 k-points, spin-polarised): 19 s on 16 vCPUs (AMD EPYC).", "r²SCAN+SOC single point with density of states (4 atoms, 2,646 k-points): 36 s on 16 vCPUs (AMD EPYC).", "Together these used 86 vCPU-minutes."]}}